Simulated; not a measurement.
{"formula": "NaSr2CmTi4O12", "space_group": "P-42m", "property": "band gap", "method": {"name": "HSE06, without phonons or spin–orbit coupling, but for the values that name the coupling", "program": "dft", "known_error": "We have no test on such magnets, and in our tests on four magnetic dioxides of actinides HSE06 missed the measured gap by 0.3 eV on average."}, "notes": ["That is with the moments along c, and is only an estimate, since a magnet's band edges may be other states in the two methods.", "The remaining notes are on the crystal's structure and ground state.", "One compound that might be among its lowest competing phases, Na₉Sr₂Cm₉Ti₂₀O₆₀ (structure by analogy, space group Pm, with 100 atoms in its primitive cell), went uncalculated, so the energy above the hull may be too low.", "Nearly all the compounds of Cm from which the hull is built are copies of like elements' compounds, so a missing competing phase is likelier than usual.", "r²SCAN can choose the wrong magnetic order, or give one to a crystal that really has none."], "caution": "The crystal's structure or ground state is in some doubt; see the notes after the results.", "structure": {"cell": {"a": 5.45, "c": 7.822}, "sites": [["Na", "1a", 0, 0, 0], ["Sr", "1b", 0.5, 0.5, 0.5], ["Sr", "1c", 0, 0, 0.5], ["Cm", "1d", 0.5, 0.5, 0], ["Ti", "4m", 0, 0.5, 0.2463], ["O", "2e", 0.5, 0, 0], ["O", "2f", 0.5, 0, 0.5], ["O", "4n", 0.215, 0.215, 0.2492], ["O", "4n", 0.2964, 0.2964, 0.7598]], "relaxed_in": "r²SCAN", "starting_structure": "a guess, made by putting other elements into another crystal's structure, with its cell estimated from like compounds, by learned potentials and a fit to DFT's volumes"}, "values": {"band_gap_eV": 3.4, "gap_type": "direct", "valence_top_at": "M", "conduction_bottom_at": "M", "least_direct_gap_eV": 3.4, "band_gap_with_spin_orbit_eV": 3.19}, "ground_state": {"method": "r²SCAN", "program": "dft", "energy_above_hull_meV_per_atom": 16, "band_gap_eV": 2.21, "band_gap_with_spin_orbit_eV": 2.0, "magnetic_order": "ferromagnetic", "kind_of_order_is_decided_in_this_method": false}, "notes_on_the_results": {"notes": ["Both edges belong to the minority spin.", "The valence bands are as high at Γ, to within 0.01 eV.", "The gap with spin–orbit coupling is HSE06's, less the 0.21 eV that the coupling takes from the gap in r²SCAN on this structure.", "The remaining notes are on the crystal's structure and ground state.", "The magnetic order is undecided, since the lowest states are too close to rank with confidence.", "The gap depends on the order: in r²SCAN and on the same k-points, another state, with opposed spins and no net moment, has a gap that is 0.15 eV wider."]}, "run_times": {"this_property": ["HSE06 single point with band energies (20 atoms, 32 k-points, bands at 2 k-points, spin-polarised): 2.1 min on 16 vCPUs (Intel Xeon)."]}}